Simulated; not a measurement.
{"formula": "CdGeP2", "space_group": "I-42d", "property": "refractive index and optical absorption", "method": {"name": "r²SCAN by independent particles, moved to HSE06's gap, without excitons, local fields, phonons or spin–orbit coupling", "program": "dft", "known_error": "In our tests on 54 crystals with direct gaps over 1.2 eV, it missed the refractive index measured below the gap by 3% on average, while Abbe numbers were about a quarter too high, and absorption near the edge was often only half the measured."}, "notes": ["The onsets share the error of HSE06's gap. In our tests on 150 semiconductors to which it gave 1 to 4 eV, HSE06 missed the measured gap by 0.3 eV on average, and was up to about 1 eV too narrow in ionic ones.", "The remaining notes are on the crystal's structure and ground state.", "The gap in r²SCAN is typically 20 to 30% too narrow, by our tests."], "caution": "Some of these results are doubtful; see the notes after them.", "values": {"refractive_index_at_long_wavelengths": 3.17, "electronic_permittivity": 10.1, "refractive_index_at_589_nm": 3.77, "refractive_index_at_589_nm_by_polarisation": {"across c": 3.76, "along c": 3.79}, "birefringence_at_long_wavelengths": 0.008, "birefringence_at_589_nm": 0.031, "abbe_number": null, "onset_of_direct_absorption_at_1_per_μm_eV": 1.88, "onset_above_band_gap_eV": 0.2, "onset_of_direct_absorption_at_10_per_μm_eV": 2.55, "direct_absorption_at_589_nm_per_μm": 3.0, "efficiency_of_an_ideal_solar_cell_0.5_μm_thick_by_direct_absorption_percent": 23.9}, "measured": ["The measured refractive index is 3.19, for light of 5 µm polarised along c, by minimum deviation in a prism, on a single crystal (Kildal, Technical Report AFML-TR-72-277, 1972).", "The measured birefringence is 0.0135, positive, for light of 2.1 µm, by minimum deviation in a prism, on a single crystal (Kildal, Technical Report AFML-TR-72-277, 1972).", "An index that is measured with visible or near-infrared light lies above its long-wavelength limit, and the more so the nearer the light is to the gap.", "Measured: electronic permittivity 9.85 (chalcopyrite).", "Measured: refractive index 3.15 (chalcopyrite, at 10600 nm).", "Measured: refractive index 3.3958 (at 900 nm, in the basal plane, prism).", "Measured: refractive index 3.1332 (at 12500 nm, along c, 300 K).", "Measured: refractive index 3.1508 (at 10000 nm, in the basal plane).", "Measured: refractive index 3.1899 (at 5000 nm, along c, prism refraction).", "Measured: refractive index 3.1422 (single crystal, at 10600 nm, in the basal plane).", "Measured: refractive index 3.1517 (at 10600 nm, along c, prism).", "Measured: size of the birefringence 0.0551 (at 850 nm, optically positive, prism)."], "structure": {"cell": {"a": 5.76, "c": 10.828}, "sites": [["Cd", "4a", 0, 0, 0], ["Ge", "4b", 0, 0, 0.5], ["P", "8d", 0.2834, 0.25, 0.125]], "relaxed_in": "r²SCAN", "starting_structure": "a measured one from the Crystallography Open Database"}, "ground_state": {"method": "r²SCAN", "program": "dft", "energy_above_hull_meV_per_atom": 0, "magnetic_order": "none"}, "notes_on_the_results": {"notes": ["Every transition is moved up by 0.43 eV, which makes the least direct gap 1.67 eV, as in HSE06. That is also its band gap.", "The transition across r²SCAN's least direct gap, at Γ, is allowed: its Kane energy 2|p|²/m is 4.4 eV, as a mean over polarisations (0.00 across c and 13 along c).", "Some polarisation reaches 1 per μm at 1.71 eV, and at 1.94 eV all of them do, a spread of 0.23 eV. By axis, it is first reached at 1.94 eV across c and 1.71 eV along c.", "Up to 9 eV, the mean ε₂, smoothed, has peaks of 12 at 2.9 eV and 16 at 4.4 eV.", "Light of 589 nm lies above the direct gap, so the index there is the real part of a complex one, which we haven't tested and which can change fast with the wavelength. The mean index rises by 0.8092 from 656 to 486 nm, for an Abbe number of 3.4, which doesn't count, since the crystal absorbs at or near those wavelengths.", "Sunlight (AM1.5G) offers 23.2 mA/cm² above the band gap of 1.67 eV, of which a film 500 nm thick on a mirror, with no reflection at its front, absorbs 18.9. With only the radiative loss of a perfect absorber with that gap, a film's efficiency would be 23.9%."]}, "run_times": {"this_property": ["HSE06 single point with band energies (8 atoms, 75 k-points, bands at 3 k-points): 26 s on 16 vCPUs (AMD EPYC).", "r²SCAN single point with independent-particle optics, 2 runs (8 atoms, 5×5×5 k-mesh): 10 s (1 k-point for the optics, 13 empty bands) and 64 s (35 empty bands) on 4 vCPUs (AMD EPYC).", "Together these used 12 vCPU-minutes."]}}